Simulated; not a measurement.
{"formula": "La9AlGe3S21", "space_group": "R3", "property": "band gap under pressure", "method": {"name": "r²SCAN, from cells of slightly less and more volume with the shape and atoms relaxed, at 0 K", "program": "dft", "known_error": "In our tests of r²SCAN on nine mostly stiff crystals without moments, the gap's dE/d ln V was on average 1.0 eV from the measured one and its dE/dP 7 meV per GPa, though a soft crystal's error per GPa can be many times that."}, "notes": ["The remaining notes are on the crystal's structure and ground state.", "The gap in r²SCAN is typically 20 to 30% too narrow, by our tests."], "values": {"gap_slope_with_pressure_meV_per_GPa": -26.1, "gap_slope_with_log_volume_eV": 1.65, "least_direct_gap_slope_with_log_volume_eV": null, "hydrostatic_bulk_modulus_GPa": 63.2}, "structure": {"cell": {"a": 17.906, "c": 17.609}, "sites": [["La", "9b", 0.0298, 0.8331, 0], ["La", "9b", 0.0339, 0.8474, 0.6644], ["La", "9b", 0.037, 0.8365, 0.3262], ["La", "9b", 0.1674, 0.4682, 0.4936], ["La", "9b", 0.1697, 0.4671, 0.165], ["La", "9b", 0.1799, 0.4802, 0.8321], ["Al", "3a", 0, 0, 0.4073], ["Al", "3a", 0, 0, 0.9073], ["Ge", "9b", 0.0003, 0.3302, 0.0242], ["Ge", "9b", 0.0043, 0.6695, 0.5243], ["S", "9b", 0.006, 0.3368, 0.9005], ["S", "9b", 0.0078, 0.6683, 0.4005], ["S", "9b", 0.0141, 0.4555, 0.4067], ["S", "9b", 0.0214, 0.8945, 0.8296], ["S", "9b", 0.022, 0.8966, 0.4819], ["S", "9b", 0.0243, 0.4553, 0.0733], ["S", "9b", 0.0257, 0.8791, 0.1589], ["S", "9b", 0.0258, 0.4602, 0.7409], ["S", "9b", 0.1211, 0.7698, 0.9081], ["S", "9b", 0.124, 0.0186, 0.9825], ["S", "9b", 0.1239, 0.7624, 0.2389], ["S", "9b", 0.1256, 0.7748, 0.574], ["S", "9b", 0.128, 0.0248, 0.3294], ["S", "9b", 0.1475, 0.0259, 0.658]], "relaxed_in": "r²SCAN", "starting_structure": "a guess, made by putting other elements into another crystal's structure, and relaxing or resizing it with learned potentials"}, "ground_state": {"method": "r²SCAN", "program": "dft", "energy_above_hull_meV_per_atom": 0, "band_gap_eV": 2.36, "magnetic_order": "none"}, "notes_on_the_results": {"notes": ["With 2% less and more volume (steps of 0.02 in ln V), and the shape and atoms relaxed, the pressure changes by +1.32 and −1.21 GPa, which is a bulk modulus of 63.2 GPa. Each 1% of volume changes a by 0.32% and c by 0.36%.", "The r²SCAN gap changes by −34 meV when squeezed and by +32 meV when stretched, so dE/d ln V is 1.65 eV and dE/dP is −26.1 meV per GPa.", "The least direct gap is given no slope, since the cell folds the bands of a smaller one."]}, "run_times": {"this_property": ["r²SCAN relaxation in a fixed cell, 7 runs (68 atoms, 54 k-points): from 4.0 min (4 steps) to 10 min (6 steps) on 16 vCPUs (Intel Xeon), summing to 42 min.", "r²SCAN single point with band energies, 3 runs (68 atoms, 2×2×2 k-mesh, bands at 32 k-points): 4.0 to 5.4 min each on 16 vCPUs (Intel Xeon), summing to 13 min.", "Together these used 15 vCPU-hours."]}}